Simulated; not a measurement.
{"formula": "Mg4AgIn7", "space_group": "C2/m", "property": "Bader charges", "method": {"name": "r²SCAN, with Bader's analysis of the density", "program": "our DFT code", "known_error": "In our tests on over 100 crystals, our DFT code's and VASP's mean charges of an element differed by 0.01 e in the median, and by about 0.3 e at most, in perchlorates, where our DFT code's match a calculation with all the electrons."}, "notes": ["Sites are numbered by element in the order of the structure's list, and are given only where an element's atoms differ by 0.05 e or more.", "A Bader charge is not an oxidation state: in a salt it's usually smaller, and in an alloy it also counts how the atoms share the space.", "Our own script averages the atoms' charges, and gives any maximum of the density on a bond between two like atoms of a non-metal or metalloid to those atoms.", "Electrons between the atoms, as in an electride, count as an atom's unless the density has a maximum there."], "values": {"mean_charges_e": {"Mg": 1.42, "Ag": -0.64, "In": -0.72}, "charges_of_unlike_sites_e": {"Mg1": 1.39, "Mg2": 1.45, "In1": -1.01, "In2": -0.69, "In3": -0.48, "In4": -0.84}, "mean_basin_volumes_Å3": {"Mg": 8.3, "Ag": 25.1, "In": 30.9}}, "structure": {"cell": {"a": 10.007, "b": 4.457, "c": 12.908, "beta": 107.29}, "sites": [["Mg", "4i", 0.3381, 0, 0.5861], ["Mg", "4i", 0.345, 0, 0.8422], ["Ag", "2a", 0, 0, 0], ["In", "2c", 0, 0, 0.5], ["In", "4i", 0.0042, 0, 0.7578], ["In", "4i", 0.3282, 0, 0.0788], ["In", "4i", 0.3262, 0, 0.3315]], "relaxed_in": "r²SCAN", "starting_structure": "a calculated one from the Alexandria database"}, "ground_state": {"method": "r²SCAN", "program": "our DFT code", "energy_above_hull_meV_per_atom": 43, "magnetic_order": "none"}, "run_times": {"this_property": ["Our DFT code, r²SCAN single point with Bader charges (12 atoms, 400 k-points): 18 s on 16 vCPUs (AMD EPYC)."]}}